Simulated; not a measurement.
{"formula": "ZrFe2P2", "space_group": "P-3m1", "property": "Bader charges", "method": {"name": "r²SCAN, with Bader's analysis of the density", "program": "our DFT code", "known_error": "In our tests on over 100 crystals, our DFT code's and VASP's mean charges of an element differed by 0.01 e in the median, and by about 0.3 e at most, in perchlorates, where our DFT code's match a calculation with all the electrons."}, "notes": ["A Bader charge is not an oxidation state: in a salt it's usually smaller, and in an alloy it also counts how the atoms share the space.", "Our own script averages the atoms' charges, and gives any maximum of the density on a bond between two like atoms of a non-metal or metalloid to those atoms.", "Electrons between the atoms, as in an electride, count as an atom's unless the density has a maximum there.", "The remaining notes are on the crystal's structure and ground state.", "r²SCAN puts the magnetic metals Cr, Fe and Co too low in energy beside many of their compounds, so one that has been made can seem unstable, most of all where that element is among its competing phases.", "r²SCAN can give a metal moments that are too large, or that the real one lacks, and can choose the wrong order."], "caution": "The crystal's structure or ground state is in some doubt; see the notes after the results.", "structure": {"cell": {"a": 3.761, "c": 6.033}, "sites": [["Zr", "1a", 0, 0, 0], ["Fe", "2d", "1/3", "2/3", 0.3551], ["P", "2d", "1/3", "2/3", 0.7324]], "relaxed_in": "r²SCAN", "starting_structure": "a guess, made by putting other elements into a known structure and scaling its cell"}, "values": {"mean_charges_e": {"Zr": 1.74, "Fe": 0.38, "P": -1.25}, "mean_basin_volumes_Å3": {"Zr": 13.3, "Fe": 11.7, "P": 18.6}}, "ground_state": {"method": "r²SCAN", "program": "our DFT code", "energy_above_hull_meV_per_atom": 55, "magnetic_order": "antiferromagnetic"}, "notes_on_the_results": {"notes": ["The remaining notes are on the crystal's structure and ground state.", "Another structure of this formula, one from OQMD in space group I4/mmm, lies 9 meV per atom below the crystal.", "In its magnetic order, a distortion strains the crystal by up to 0.4%, which is averaged out in the structure that is given."]}, "run_times": {"this_property": ["Our DFT code, r²SCAN single point with Bader charges (10 atoms, 768 k-points, spin-polarised): 43 s on 16 vCPUs (AMD EPYC)."]}}